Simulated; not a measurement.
{"formula": "HfTi4Zn5", "space_group": "P4/mmm", "property": "magnetic moments under pressure", "method": {"name": "r²SCAN, from cells of slightly less and more volume with the shape and atoms relaxed, at 0 K", "program": "dft", "known_error": "In our tests of r²SCAN on three strongly magnetic metals, the net moment's fall with pressure was within 12% of the measured one in two of them, but three times too small in YFe₂, and in 29 crystals whose d ln m/d ln V was 1 or more, another meta-GGA found no magnetic order in half, and typically differed by a factor of two in the rest."}, "notes": ["The values leave out spin–orbit coupling."], "caution": "The crystal's structure or ground state is in some doubt; see the notes after the results.", "structure": {"cell": {"a": 3.161, "c": 15.721}, "sites": [["Hf", "1a", 0, 0, 0], ["Ti", "2g", 0, 0, 0.2076], ["Ti", "2g", 0, 0, 0.4024], ["Zn", "1d", 0.5, 0.5, 0.5], ["Zn", "2h", 0.5, 0.5, 0.1114], ["Zn", "2h", 0.5, 0.5, 0.305]], "relaxed_in": "r²SCAN", "starting_structure": "a calculated one from the Alexandria database"}, "values": {"log_moment_slope_with_log_volume": null, "hydrostatic_bulk_modulus_GPa": 117}, "ground_state": {"method": "r²SCAN", "program": "dft", "energy_above_hull_meV_per_atom": 32, "magnetic_order": "antiferromagnetic", "kind_of_order_is_decided_in_this_method": false}, "notes_on_the_results": {"notes": ["With 2% less and more volume (steps of 0.02 in ln V), and the shape and atoms relaxed, in the same magnetic order, the pressure changes by +2.48 and −2.20 GPa, which is a bulk modulus of 117 GPa. Each 1% of volume changes a by 0.38% and c by 0.25%.", "The moments are lost when squeezed, so no slope is given. From the squeezed cell to the stretched one, the integral of the spin density's size is 0.000, 0.114 and 0.187 μB per atom.", "The remaining notes are on the crystal's structure and ground state.", "The magnetic order is undecided, since the lowest states are too close to rank with confidence. Only some starts reach its moments, and DFT often gives such a metal moments that the real one lacks, so this one's may not be real."]}, "run_times": {"this_property": ["r²SCAN relaxation in a fixed cell, 10 runs (20 atoms, 312 k-points, spin-polarised): from 61 s (1 step) to 4.0 min (3 steps) on 16 vCPUs, summing to 22 min."]}}